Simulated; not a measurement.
{"formula": "Ba3SrPd", "space_group": "Pm-3m", "property": "optical response and colour of a metal", "method": {"name": "r²SCAN", "program": "dft", "known_error": "In our tests on 21 metals, its reflectance near 633 nm missed the measured one by 4 percentage points in the median, but by 19 to 28 in copper, TiN and AuAl₂, and in an earlier test by 38 in VN."}, "notes": ["The spectrum is that of independent particles, without local fields or spin–orbit coupling. The free electrons' damping isn't calculated, but taken as 0.1 eV. The transitions between bands are smeared by 0.1 eV, and their lifetimes, which would smooth peaks and dips, are left out.", "A reflectance is a flat surface's at normal incidence, and the colour is that of its mirror reflection in daylight. They and ε are means over polarisations. The film is free-standing and has that mean ε, and the sunlight is AM1.5G. The sphere is far smaller than the wavelength, and a value for a range is a mean over photon energy. The dip is the lowest clear local minimum from 390 to 750 nm, and its place is only rough.", "The lowest plasmon is taken as the first energy at which ε₁ rises through zero with an ε₂ under 2, or under 5 if that zero is sharp. The strongest peak of energy loss can lie far higher."], "caution": "The crystal's structure or ground state is in some doubt; see the notes after the results.", "values": {"unscreened_plasma_energy_of_free_electrons_eV": 2.46, "lowest_plasmon_eV": 5.34, "interband_onset_eV": null, "reflectance_percent": {"450 nm": 34, "550 nm": 56, "633 nm": 65, "650 nm": 63}, "permittivity_at_633_nm": {"ε1": -8.3, "ε2": 8.8}, "dip_in_reflectance": {"wavelength_nm": 480, "reflectance_percent": 31}, "interband_ε2": {"0.5 eV": 33, "0.75 eV": 35, "1 eV": 21, "1.25 eV": 19, "1.5 eV": 13, "2 eV": 7.3, "3 eV": 5.8, "5 eV": 1.9}, "plasmonic_quality_−ε1/ε2_at_633_nm": 0.94, "colour_CIELAB": {"L*": 79, "a*": 6, "b*": 24, "C*": 24}, "sunlight_absorbed_by_an_opaque_piece_percent": 45, "daylight_through_a_10_nm_film_percent": 60, "absorption_of_a_small_sphere_in_water_um2_per_um3": {"400 to 700 nm": 42, "700 to 1350 nm": 9.1}, "mean_interband_ε2_from_800_to_2500_nm": 24}, "structure": {"cell": {"a": 6.403}, "sites": [["Ba", "3c", 0, 0.5, 0.5], ["Sr", "1a", 0, 0, 0], ["Pd", "1b", 0.5, 0.5, 0.5]], "relaxed_in": "r²SCAN", "starting_structure": "a calculated one from the Open Quantum Materials Database"}, "ground_state": {"method": "r²SCAN", "program": "dft", "energy_above_hull_meV_per_atom": 34, "magnetic_order": "none"}, "notes_on_the_results": {"notes": ["The mean ε₁ first rises through zero at 0.50 eV, but with an ε₂ of 38 that is too damped to count as a plasmon. The lowest zero that is sharp, or has little loss, is the plasmon at 5.34 eV.", "Up to 8 eV, the mean ε₂ of the transitions between bands has local peaks of 6.0 at 2.9 eV, 2.3 at 5.6 eV and 0.92 at 7.6 eV. It is already over 1 at 0.3 eV, the lowest energy that is looked at, so no onset is given. A clear window, in which it stays under 1 just above the plasmon, is looked for only where the plasmon lies under 5 eV.", "Between 0.5 and 5 eV, a small sphere of it in water absorbs with its most prominent peak at 3.88 eV, where its cross-section for each volume is 104 μm² per μm³ and ε is −1.7 + 2.8i. The sphere's plasmon needs ε₁ near −3.5 and a small ε₂.", "The remaining notes are on the crystal's structure and ground state.", "Another structure of this formula, one from Alexandria in space group Pmn2_1, lies 24 meV per atom below the crystal."]}, "run_times": {"this_property": ["r²SCAN single point with independent-particle optics (5 atoms, 256 k-points, 123 bands, k·p interpolation between the k-points): 52 s on 4 vCPUs (Intel Xeon)."]}}